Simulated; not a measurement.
{"formula": "K2LiGaF6", "space_group": "Fm-3m", "property": "point defect", "of": {"defect": "interstitial F"}, "method": {"name": "HSE06 supercell at one k-point, with the atoms held where r²SCAN left them after a search in PBEsol, and corrected for its size", "program": "VASP 6.6.1, with our DFT code for the band gap and the permittivities, and pydefect 0.10.1 for the correction"}, "notes": ["Charges from +1 to −1 were calculated, in a supercell of 60 atoms whose images lie 9.7 Å apart. There, at one mean-value k-point, away from Γ, VASP relaxed nine defect structures with PBEsol, and then, with r²SCAN, the best at each charge that the defect held. A relaxation stops, often at its first step in the second functional, once it is predicted to gain under 4 meV more in the first or 8 meV in the second, and that gain is counted. One that runs out of steps may have up to 50 meV left. The size correction (after Kumagai and Oba) uses a static permittivity of 7.3.", "Each charge's spin was chosen at a k-point that splits degenerate levels, and in PBEsol unless another came close there, so a higher one may be the true one. Only its likeliest places were calculated, so a lower one may have been missed. Only the nearest neighbours are listed, so longer bonds may be left out.", "The remaining notes are on the crystal's structure and ground state.", "The gap of a halide in r²SCAN is typically 25 to 35% too narrow, by our tests."], "caution": "Some of these results are doubtful; see the notes after them.", "structure": {"cell": {"a": 7.926}, "sites": [["K", "8c", 0.25, 0.25, 0.25], ["Li", "4a", 0, 0, 0], ["Ga", "4b", 0.5, 0.5, 0.5], ["F", "24e", 0.2604, 0, 0]], "relaxed_in": "r²SCAN", "starting_structure": "a calculated one from the Materials Project"}, "values": {"host_band_gap_eV": 9.03, "stable_charges": [1, 0, -1], "transition_levels": [{"charges": "+1/0", "above_valence_band_eV": 1.15, "below_conduction_band_eV": 7.88}, {"charges": "0/-1", "above_valence_band_eV": 3.46, "below_conduction_band_eV": 5.57}]}, "ground_state": {"method": "r²SCAN", "program": "our DFT code", "energy_above_hull_meV_per_atom": 0, "magnetic_order": "none"}, "notes_on_the_results": {"notes": ["VASP then ran HSE06 on three of the defect's structures and on the perfect cell, with the atoms held. Those are the states that were stable in r²SCAN or might become so, and the hybrid hasn't tested any other charge. The valence-band top is the perfect cell's highest level, moved by r²SCAN's step from its k-point to the true top, and the gap of 9.0 eV is HSE06's by our DFT code.", "As the Fermi level rises through the gap, the defect's charge goes from +1 to 0, then −1. (+1/0) lies 1.15 eV above the valence-band top and 7.88 eV below the conduction-band bottom. (0/−1) lies 3.46 eV above the valence-band top and 5.57 eV below the conduction-band bottom.", "Counting from the valence-band top, the study from r²SCAN's energies, in the same gap, has (+1/0) at 1.48 eV; (0/−1) at 3.58 eV.", "At a charge of −1, it has 1 Li at 1.94 Å, 1 Ga at 1.98 Å, 2 F at 2.20 to 2.32 Å and 2 K at 2.41 Å, and one F atom has moved 1.1 Å away from it. At a charge of 0, with one unpaired electron and 63% of the atoms' spin on one F, it has 1 Li at 1.83 Å, 2 F at 1.97 Å and 2 K at 2.50 Å. At a charge of +1, it has 2 F at 1.70 to 1.73 Å and 1 Li at 1.89 Å.", "At a charge of +1, HSE06 leaves a force of 1.1 eV/Å, net of any in the perfect cell, on an atom, so that state might gain up to some tenths of an eV by relaxing.", "In the study in r²SCAN, the last hole at a charge of +1 is bound hardly more deeply, if at all, than one that traps itself in the perfect crystal, which gains 1.59 eV with its self-interaction avoided. So it may belong or pass to the host, and that charge may not be stable. HSE06 often makes so wide a gap too narrow, by a few tenths of an eV or, in the widest, by over 2 eV, so levels may lie further from one edge or both than is given, and one just inside the true gap may be missed."], "on_the_method": {"known_error": "This sort of defect wasn't checked systematically, but donors' levels deeper than 0.1 eV were 0.3 eV from measured ones on average, and anion vacancies' 0.5 eV."}}, "run_times": {"this_property": ["Our DFT code, r²SCAN single point (10 atoms, 4×4×4 k-mesh): 4 s on 4 vCPUs (Intel Xeon 6975P-C).", "Our DFT code, HSE06 single point (10 atoms, 4×4×4 k-mesh): 14 s on 16 vCPUs (Intel Xeon).", "Our DFT code, r²SCAN single point with band energies (10 atoms, 5×5×5 k-mesh, bands at 4 k-points): 8 s on 4 vCPUs (Intel Xeon).", "Our DFT code, r²SCAN DFPT Γ-point phonons, permittivity and Born charges with their ground state (10 atoms, 4×4×4 k-mesh, further k-points of its own for the field's response): 56 s on 4 vCPUs (Intel Xeon).", "pydefect, finite-size charge corrections, 11 runs: 2 to 3 s each on 4 vCPUs, summing to 29 s.", "Its runs, timed or not, include those on the perfect crystal, and the semilocal search for the defect's structures."]}}